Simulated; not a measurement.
{"formula": "NaRuO(AsO4)", "space_group": "C2/c", "property": "effective masses", "method": {"name": "r²SCAN without spin–orbit coupling or phonons, as the bare bands' conductivity masses, averaged over each edge's carriers at 300 K", "program": "The DFT code and BoltzTraP2 26.3.1", "known_error": "We have no test on magnets or on bands as narrow as its holes', whose masses depend strongly on the functional, and whose real carriers often hop as small polarons."}, "notes": ["A carrier's mass is the harmonic mean over directions.", "The distance to the next band is the least at one k-point, among the states within 0.1 eV of the edge.", "The moments are held in their order, which a real crystal may have lost at 300 K. Another order, even of nearly the same energy, can halve or double a heavy mass.", "The remaining notes are on the crystal's structure and ground state.", "r²SCAN can choose the wrong magnetic order, or give one to a crystal that really has none."], "caution": "Some of these results are doubtful; see the notes after them.", "values": {"electron_mass_mₑ": 0.92, "electron_masses_by_direction_mₑ": {"at 2° from c": 0.39, "at 2° from the normal to the bc plane": 2.5, "along b": 3.6}, "electron_density_of_states_mass_mₑ": 1.3, "effective_density_of_conduction_states_at_300_K_per_cm3": 3.7e+19, "distance_to_the_next_conduction_band_of_its_spin_eV": 0.06, "hole_mass_mₑ": 7.0, "hole_masses_by_direction_mₑ": {"normal to the bc plane": 4.3, "along b": 8.6, "along c": 13}, "hole_density_of_states_mass_mₑ": 11, "effective_density_of_valence_states_at_300_K_per_cm3": 8.9e+20, "distance_to_the_next_valence_band_of_its_spin_eV": 0.0}, "structure": {"cell": {"a": 6.723, "b": 8.775, "c": 7.11, "beta": 114.24}, "sites": [["Na", "4e", 0, 0.3303, 0.25], ["Ru", "4a", 0, 0, 0], ["As", "4e", 0, 0.6846, 0.25], ["O", "4e", 0, 0.0592, 0.25], ["O", "8f", 0.1182, 0.2094, 0.6234], ["O", "8f", 0.1826, 0.4338, 0.9233]], "relaxed_in": "r²SCAN", "starting_structure": "a calculated one from the Alexandria database"}, "ground_state": {"method": "r²SCAN", "program": "dft", "energy_above_hull_meV_per_atom": 0, "magnetic_order": "antiferromagnetic"}, "notes_on_the_results": {"notes": ["The gap of these bands, 0.65 eV, is well under HSE06's, 2.20, so their edges may be other states than the real ones, or have other shapes.", "The magnetic cell is twice as large as the crystal's primitive cell. That folds the bands, so the next band can be the same one, brought from another wavevector.", "The remaining notes are on the crystal's structure and ground state.", "Without a U, the gap in r²SCAN of a compound with moments on an open d shell can be several times too narrow.", "The ground state leaves out spin–orbit coupling, which is strong on Ru, and can change or remove the moments, and with them the order and any gap."]}, "run_times": {"this_property": ["r²SCAN single point with band energies, 5 runs (32 atoms, 120 k-points, spin-polarised): from 23 s (bands at 50 k-points) to 3.9 min (bands at 320 k-points) on 16 vCPUs, summing to 9.2 min.", "BoltzTraP2, band interpolation and Boltzmann transport (32 atoms, 20 bands, 558 irreducible k-points): 11 s on 4 vCPUs (AMD EPYC).", "Together these used 2.5 vCPU-hours."]}}